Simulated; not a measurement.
{"property": "adsorption energy", "adsorbate": "MgCp2", "adsorbate_name": "bis(cyclopentadienyl)magnesium", "adsorbate_formula": "C10H10Mg", "surface": "bare Pd(111)", "series": ["Adsorption of the compounds MCp2 on bare Pd(111), changing the central atom M", "Adsorption of MgCp2 on the close-packed faces of bare metals, changing the metal"], "definition": "The energy of the slab with one adsorbate, less those of the relaxed clean slab and the free adsorbate, so that a negative one means binding. It has no zero-point, thermal or spin–orbit term.", "method": "Plane-wave PAW DFT, with a dipole correction and Gaussian smearing of 0.2 eV, extrapolated to none. r²SCAN+rVV10 relaxed the slabs at a cutoff of 570 eV with a shifted 2×2 mesh, and their energies are single points with a shifted 3×3 mesh. rev-vdW-DF2 and vdW-DF2 each relaxed the lowest structure and its references again, with no search of its own (so a looser form may be lower in it) and with the slab scaled to its own lattice, at 510 eV (570 for vdW-DF2). The free adsorbate is in a box, at Γ with 0.01 eV of smearing, relaxed from a conformer that the learned potential OrbMol chose. The DFT code's cutoffs are the middle of a smooth edge, and its single points have its search for lower electronic states. The slab's runs have no spin, though r²SCAN+rVV10 would lower the clean one's free energy at this smearing by 0.43 eV by making it magnetic, which is probably an artefact.", "slab": "The slab was cut from the bulk crystal, with 4 atomic layers. The lowest 2 are held at the bulk's places. Its cell has 64 Pd, and one adsorbate on one side, which is 0.95 per nm².", "search": "The learned potential PET-MAD with D3 and another learned potential proposed poses from 240 starts and 48 further moves. DFT took a few steps in 16 trials, and went on to relax 10. The search was for the whole molecule, and didn't look for its reactions, whose products may lie much lower. A further search with PET-MAD, from 80 more starts, let the molecule's ligands slip on its metal, and DFT's trials include its best whole poses. Starts were put in contact, so a barrier may lie between the gas and a structure here.", "known_errors": "Against 16 measured energies of NH₃ and small organic molecules on Cu, Ag, Au and Pt, r²SCAN+rVV10 failed our check. It missed them by 0.22 eV on average (31% of their mean), always binding too strongly, and changes between like cases by 0.22 eV (42%). The other methods' errors in the energies were 11% in rev-vdW-DF2, 34% in vdW-DF2 and 55% in RPBE (4 cases). None of those adsorbates had Mg. Against the RPA on its own structures, on Cu, Ru, Mo and TiN, r²SCAN+rVV10 bound molecules more strongly by 0.42 eV on average (44%, in 38 cases), and atoms and radicals by 0.45 eV (12%, in 17). rev-vdW-DF2 did so by 21% and 13%. In 70 random cases, two searches that were at least as thorough as this one differed by over 0.05 eV in five (by up to 1.2 eV, or about 50%), and in a sixth only one of them found a minimum with the molecule whole. So a lower structure is missed in a few per cent or more. In 25 cases, 1.3 to 2 times the area moved the energy by 0.02 eV on average (1%), and 0.19 at most. On ten metallic faces two more held layers moved CO's and O's energies by 0.06 eV on average (2%), and by 0.13 at most.", "adsorption_energy_eV": {"r²SCAN+rVV10": -1.7, "rev-vdW-DF2": -1.39, "vdW-DF2": -0.72}, "agreement": "The 3 functionals agree on the sign. They span 0.98 eV, or 58% of r²SCAN+rVV10's value.", "lower_product_from_another_start": {"about": "So in r²SCAN+rVV10 the whole adsorbate is at best metastable. The barrier to this wasn't calculated and may be high, and other products may lie lower.", "binding": "It is split into C5H5Mg (bonded to the surface's Pd) and C5H5 (bonded to the surface's Pd). Within the adsorbate 5 Mg–C bonds opened.", "energy_from_the_same_zero_eV": {"r²SCAN+rVV10": -3.6, "rev-vdW-DF2": -3.25, "vdW-DF2": -2.07}}, "log10_of_the_desorption_rate_per_s": {"about": "Only an estimate, which takes the binding energy for the barrier. Its prefactor of 1e16 per second is assumed, and could be off by two or three powers of ten. Each 0.1 eV of error in the energy is about another, and r²SCAN+rVV10 mostly binds too strongly, so the true rate is probably higher, and may lie outside the range. A reaction may come first.", "150 °C": {"r²SCAN+rVV10": -4, "range_over_the_functionals": [-4, 7]}, "300 °C": {"r²SCAN+rVV10": 1, "range_over_the_functionals": [1, 10]}}, "in_r²SCAN+rVV10": {"geometry": {"about": "A bond here is a distance within 0.4 Å of the sum of two covalent radii, or 0.3 Å with H.", "binding": "5 of its C are each bonded to 1 Pd of the surface.", "bonds_to_the_surface": {"adsorbate C (which had bonds to 2 C, 1 H and 1 Mg) to surface Pd": {"ang": [2.17, 2.25, 2.25, 2.27, 2.27], "bond_index_ICOBI": [0.31, 0.22, 0.22, 0.22, 0.21]}}, "height_of_its_lowest_C_over_the_outermost_Pd_ang": 2.09, "its_most_changed_bonds_free_and_adsorbed_ang": {"C–C": [[1.418, 1.466], [1.418, 1.466], [1.418, 1.46], [1.418, 1.448]], "Mg–C": [[2.322, 2.358], [2.322, 2.354], [2.322, 2.352], [2.322, 2.293]], "C–H": [[1.08, 1.09], [1.08, 1.085], [1.08, 1.085], [1.08, 1.085]]}, "largest_move_in_the_slab_but_for_H_ang": {"Pd": 0.11}, "shortest_distance_to_its_periodic_images_ang": 6.64}, "parts_of_the_energy_eV": {"straining_the_slab": 0.1, "straining_the_adsorbate": 0.56, "joining_the_two_in_those_shapes": -2.36}, "rVV10's_term_within_the_whole_eV": -0.72, "bader_charges_e": {"net_on_the_adsorbate's_atoms": 0.17, "at_its_closest_bonds_before_and_after": {"adsorbate C (which had bonds to 2 C, 1 H and 1 Mg)": [-0.2, -0.22], "surface Pd": [-0.03, 0.06]}}, "dipole_of_the_free_adsorbate_debye": 0.0, "work_function_clean_and_covered_eV": [5.33, 3.79], "d_band_centre_of_the_clean_site_from_the_fermi_level_eV": {"Pd": -1.82}, "other_relaxed_structures": [{"binding": "Its Mg is bonded to 2 Pd of the surface; 2 of its C are each bonded to 1 Pd of the surface; 2 of its H are each bonded to 1 Pd of the surface.", "closest_bonds": ["adsorbate Mg (which had bonds to 10 C) to surface Pd, 2.63 Å", "adsorbate Mg (which had bonds to 10 C) to surface Pd, 2.63 Å"], "energy_from_the_same_zero_eV": -1.67}], "structure": {"about": "In Å, from the slab's nearest atom, with z along the outward normal.", "cell_ang": [[11.004, 0.0, 0.0], [-5.502, 9.529, 0.0], [0.0, 0.0, 28.0]], "adsorbate": ["Mg 1.57 0.91 4.12", "C 1.22 -0.31 6.03", "C 0.29 0.77 6.02", "C 1.02 1.98 6.07", "C 2.40 1.66 6.12", "C 2.52 0.24 6.09", "H 0.97 -1.36 6.01", "H -0.79 0.67 5.98", "H 0.60 2.98 6.09", "H 3.22 2.36 6.18", "H 3.45 -0.31 6.13", "C 0.71 1.78 2.12", "C 2.13 2.09 2.16", "C 2.87 0.83 2.16", "C 1.91 -0.26 2.12", "C 0.56 0.32 2.07", "H -0.09 2.47 2.34", "H 2.56 3.05 2.40", "H 3.92 0.74 2.40", "H 2.12 -1.30 2.34", "H -0.33 -0.20 2.41"], "nearest_atoms_of_the_slab": ["Pd 0.00 0.00 0.00", "Pd 1.40 2.46 0.06", "Pd 2.82 0.00 0.06", "Pd -1.39 2.42 -0.05", "Pd 1.40 -2.41 -0.05", "Pd 4.21 2.43 -0.05", "Pd 2.79 4.82 -0.04", "Pd 5.57 0.01 -0.04", "Pd 4.17 -2.39 -0.03", "Pd 0.02 4.81 -0.03", "Pd -1.35 -2.38 -0.04", "Pd -2.74 0.02 -0.03"]}}, "as_the_other_functionals_relaxed_it": {"rev-vdW-DF2": {"lattice_longer_by_percent": 0.6, "bond_from_its_C_to_Pd_ang": 2.18}, "vdW-DF2": {"lattice_longer_by_percent": 5.1, "binding": "No atom of it is within bonding distance of the surface, and it has no ordinary hydrogen bond.", "distance_from_its_C_to_Pd_ang": 2.93}}, "orbital_levels_from_the_vacuum_eV": {"about": "An empty level within 1.2 eV of the vacuum is left out.", "r²SCAN+rVV10": {"free_adsorbate": {"highest_filled": -5.53}}}, "runs_below": "They are those on the slab with its adsorbate, and any that ran out of memory. The references' had like inputs, and are left out with their warnings. The first steps were stopped after six on purpose, which the DFT code can call a failure.", "run_times": ["relaxations with a learned potential, and not DFT (85 atoms): 31 s on one shared H100.", "search for poses with the learned potential PET-MAD-S 1.6.0 and D3, 2 runs (85 atoms): 863 to 1,329 s each on 16 vCPUs (Intel Xeon).", "r²SCAN+rVV10 first steps from several poses in the DFT code, 5 runs (85 atoms): 233 to 1,854 s each on 8 vCPUs (AMD EPYC, Intel Xeon).", "r²SCAN+rVV10 relaxation, 10 runs (85 atoms): 118 to 2,584 s each on 8 vCPUs (AMD EPYC, Intel Xeon).", "r²SCAN+rVV10 single point, 3 runs (85 atoms): 502 to 865 s each on 8 vCPUs (AMD EPYC).", "rev-vdW-DF2 relaxation, 2 runs (85 atoms): 462 to 524 s each on 8 vCPUs (AMD EPYC).", "rev-vdW-DF2 single point, 2 runs (85 atoms): 110 to 125 s each on 8 vCPUs (AMD EPYC).", "vdW-DF2 relaxation, 2 runs (85 atoms): 452 to 642 s each on 8 vCPUs (AMD EPYC).", "vdW-DF2 single point, 2 runs (85 atoms): 78 to 116 s each on 16 vCPUs (AMD EPYC)."]}